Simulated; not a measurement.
{"formula": "La8Ge3SbTe4", "space_group": "R-3m", "property": "optical response and colour of a metal", "method": {"name": "r²SCAN+rVV10", "program": "dft", "known_error": "In our tests on 21 metals, its reflectance near 633 nm missed the measured one by 4 percentage points in the median, but by 19 to 28 in copper, TiN and AuAl₂, and in an earlier test by 38 in VN."}, "notes": ["The spectrum is that of independent particles, without local fields or spin–orbit coupling. The free electrons' damping isn't calculated, but taken as 0.1 eV. The transitions between bands are smeared by 0.1 eV, and their lifetimes, which would smooth peaks and dips, are left out.", "A reflectance is a flat surface's at normal incidence, and the colour is that of its mirror reflection in daylight. They and ε are means over polarisations. The film is free-standing and has that mean ε, and the sunlight is AM1.5G. The sphere is far smaller than the wavelength, and a value for a range is a mean over photon energy.", "r²SCAN+rVV10 misplaces the f levels of La, so the transitions from or to them are unreliable.", "The lowest plasmon is taken as the first energy at which ε₁ rises through zero with an ε₂ under 2, or under 5 if that zero is sharp. The strongest peak of energy loss can lie far higher."], "structure": {"cell": {"a": 9.033, "c": 22.419}, "sites": [["La", "6c", 0, 0, 0.2416], ["La", "18h", 0.1619, 0.8381, 0.0904], ["Ge", "9d", 0.5, 0, 0.5], ["Sb", "3b", 0, 0, 0.5], ["Te", "3a", 0, 0, 0], ["Te", "9e", 0.5, 0, 0]], "relaxed_in": "r²SCAN+rVV10", "starting_structure": "a calculated one from the Alexandria database"}, "values": {"unscreened_plasma_energy_of_free_electrons_eV": 2.35, "polarisation_of_plasmon_and_onset": "none, as they are those of the mean ε", "lowest_plasmon_eV": 0.6, "interband_onset_eV": null, "width_of_clear_window_above_plasmon_eV": 0.06, "reflectance_percent": {"450 nm": 34, "550 nm": 33, "633 nm": 31, "650 nm": 31}, "permittivity_at_633_nm": {"ε1": 7.1, "ε2": 7.4}, "interband_ε2": {"0.5 eV": 0.57, "0.75 eV": 2.3, "1 eV": 7.7, "1.25 eV": 9.9, "1.5 eV": 10, "2 eV": 7.3, "3 eV": 8.7, "5 eV": 9.6}, "colour_CIELAB": {"L*": 64, "a*": -2, "b*": -2, "C*": 3}, "sunlight_absorbed_by_an_opaque_piece_percent": 65, "daylight_through_a_10_nm_film_percent": 45, "width_of_hyperbolic_range_eV": 0.0, "absorption_of_a_small_sphere_in_water_um2_per_um3": {"400 to 700 nm": 12, "700 to 1350 nm": 5.7}, "mean_interband_ε2_from_800_to_2500_nm": 6.5}, "ground_state": {"method": "r²SCAN+rVV10", "program": "dft", "energy_above_hull_meV_per_atom": 0, "magnetic_order": "none"}, "notes_on_the_results": {"notes": ["The free electrons' plasma energy is 2.35 eV (2.4 across c and 2.3 along c). With the transitions between bands, the lowest plasmon lies at 0.60 eV, where the mean ε₁ rises through zero and ε₂, with the free electrons' part, is 3.0. With such a loss a zero counts only if its width is under a fifth of its energy, and this one's width is 0.09 eV, which depends on the assumed damping.", "Up to 8 eV, the mean ε₂ of the transitions between bands has local peaks of 11 at 1.4 eV, 9.0 at 2.7 eV and 9.9 at 4.8 eV. It is already over 1 at 0.3 eV, the lowest energy that is looked at, so no onset is given. But it falls under 1 higher up. Counting only energies below 5 eV, it stays there longest from 0.44 eV, and that stretch ends at 0.66 eV. It stays under 1 from the plasmon up to 0.66 eV, which is a clear window of 0.06 eV, less than the transitions are smeared by.", "At 633 nm, depending on the polarisation, it reflects 29% across c and 35% along c, a contrast of 6 points.", "Between 0.5 and 5 eV, a small sphere of it in water absorbs with its most prominent peak at 0.56 eV, where its cross-section for each volume is 16 μm² per μm³ and ε is −2.8 + 3.2i. By 5 eV that cross-section has risen further, to 48. The sphere's plasmon needs ε₁ near −3.5 and a small ε₂.", "From 5.20 eV to 5.79 eV, ε₁ is negative for one polarisation and positive for another, and that is the widest of several such stretches. But to count as hyperbolic it has to be larger in size than ε₂ in both, and no such range is 0.05 eV wide. Within that stretch it comes nearest at 5.60 eV, where ε is 1.1 + 7.9i across c and −1.0 + 7.2i along c."]}, "run_times": {"this_property": ["r²SCAN+rVV10 single point with independent-particle optics (16 atoms, 5×5×5 k-mesh, 344 bands, k·p interpolation between the k-points): 88 s on 16 vCPUs (AMD EPYC)."]}}